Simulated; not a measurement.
{"step": "(MeCp)* → cyclo[C(CH2)CHCHCHCH]* + H*", "abbreviations": {"MeCp": "methylcyclopentadienyl, C6H7"}, "face": "Ru(0001)", "about": "Part of a network of reactions for the thermal atomic layer deposition of Ru on itself. The slab was cut from the crystal at rev-vdW-DF2's lattice (a = 2.711, c = 4.276 Å), and is 6.4 Å thick, with its lowest 50% of atoms held. In rev-vdW-DF2's tests of this slab with Cl, CO and an adatom, a finer k-mesh than the energies' moved an energy of adsorption by up to 0.01 eV (0.5%), a wider cell (where the site was the same) by 0.01 eV (0.6%), and more held layers by 0.07 eV (3.3%), where the percentages are of those energies' mean size.", "method": "Plane-wave PAW DFT in our DFT code. rev-vdW-DF2 made the structures and vibrations, from starts that learned potentials proposed, and r²SCAN+rVV10, optB88-vdW and RPBE are single points on those structures. optB88-vdW is close kin to rev-vdW-DF2, so their agreement shows little, and RPBE has no dispersion, so it binds large fragments too weakly. A star marks what is adsorbed. Each fragment is alone in its cell on a clean face, where a film that grows is crowded and rough. Energies are electronic, with no zero-point energy unless they say so. The slab is Ru64, with its lowest 32 atoms held, in a cell of 1.02 nm² by 22.5 Å, with a dipole correction. Its k-mesh is 2×2 shifted for structures and 3×3 shifted for energies, which are extrapolated from a Gaussian smearing of 0.2 eV. Each energy had a search for lower electronic states. rev-vdW-DF2's also tested for a magnet, and the other methods have spin only where it found one. Wavenumbers are with the slab held still, so by the reduced mass the stretch of a bond to one of its atoms is too low, by up to about half where that atom is much the lighter. Reactants and products are each at their lowest found, and apart, from runs that aren't among those timed here. Atoms count as bonded within 1.22 times the sum of their covalent radii plus 0.1 Å, and hollows of different stacking aren't told apart.", "search": "The learned potential PET-MAD began 18 scans and 40 guesses with the bonds half made, and refined the lowest, which it also tried at 24 other places. Another learned potential climbed from 32 copies of the lowest tops. DFT tried 1 of the lowest paths, and a lower one may exist. Moves between sites and conformers are taken to be faster than the step. One calculator jumped between all these structures, which is the likely cause of any warning on its trajectory's energy.", "known_errors": ["Against 15 barriers of small molecules on Ru, Rh, Ir and NiAl, derived from measurements (three are those of functionals that match molecular beams, one of them RPBE), the mean absolute error was 0.41 eV (46% of the mean size) in rev-vdW-DF2, 0.50 (55%) in r²SCAN+rVV10, 0.35 (39%) in optB88-vdW and 0.16 (18%) in RPBE. On average rev-vdW-DF2 put the 7 from the gas 0.56 eV (77%) too low, the 5 splittings on the surface 0.29 eV (31%) too low and the 3 recombinations 0.28 eV (22%) too high. In rev-vdW-DF2, 29 differences between them of over 0.2 eV (0.87 on average) were 58% off, and 86% had the right sign. So rev-vdW-DF2 missed our pass mark (0.2 eV and 25%, with differences under 50% off and 85% right in sign). RPBE met it. Trends between faces are barely tested. No measured case had a halogen, a precursor or a large ligand, or was on Mo or a silicide.", "A random 162 steps were searched again on PET-MAD alone, about three times as hard and from another seed. In rev-vdW-DF2 its top was over 0.1 eV lower (about 14% of a typical barrier) in 24, and that much higher in 11. Only 10 of the lower ones were converged saddles that lead to the products, and those were at most 0.5 eV lower.", "As a test of the program alone, VASP made r²SCAN+rVV10 single points on the same structures for 1099 steps of smaller fragments without spin. Its barriers differed from our DFT code's by a mean 0.004 eV (0.6% of their mean size), and by at most 0.03."], "outcome": "The top is a saddle that was converged on DFT's forces, with a negative curvature along its mode. DFT relaxations from its two sides gave the structures before and after it. Those could stop at 0.05 eV/Å, so either may be a shelf and no true minimum.", "top_above_the_reactants_eV": {"rev-vdW-DF2": 0.21, "r²SCAN+rVV10": 0.18, "optB88-vdW": 0.29, "RPBE": 0.35, "range": "0.17 eV, 66% of their mean size (0.11 eV without RPBE)"}, "reaction_energy_eV": {"rev-vdW-DF2": -0.59, "r²SCAN+rVV10": -0.67, "optB88-vdW": -0.52, "RPBE": -0.42, "range": "0.25 eV, 45% of their mean size (0.15 eV without RPBE)", "signs": "agree"}, "rates": {"about": "By transition-state theory, at kT/h over the highest in free energy of the top and the two sides, with no tunnelling, diffusion or count of equivalent paths. Where two fragments meet, a constant is per site, and is to be multiplied by both coverages. The adsorbate's atoms vibrate harmonically on a rigid slab, with imaginary modes and those under 50 cm⁻¹ raised to that, which understates the entropy of what is loosely bound.", "°C": [200, 300, 400], "forward": {"rev-vdW-DF2_zero_point_change_to_the_top_eV": -0.13, "rev-vdW-DF2_prefactor_over_the_top_at_300_°C_per_s": "3.6e+12", "log10_rate_constant_per_s": {"rev-vdW-DF2": [11.7, 11.9, 12.0], "r²SCAN+rVV10": [12.0, 12.1, 12.3], "optB88-vdW": [10.8, 11.1, 11.4], "RPBE": [10.2, 10.7, 11.0], "range": [1.8, 1.4, 1.3], "range_without_RPBE": [1.2, 1.0, 0.9]}}, "backward": {"rev-vdW-DF2_zero_point_change_to_the_top_eV": -0.02, "rev-vdW-DF2_prefactor_over_the_top_at_300_°C_per_s": "2.9e+13", "log10_rate_constant_per_s": {"rev-vdW-DF2": [5.0, 6.6, 7.7], "r²SCAN+rVV10": [4.5, 6.1, 7.3], "optB88-vdW": [4.9, 6.4, 7.5], "RPBE": [5.4, 6.9, 7.9], "range": [0.9, 0.8, 0.6], "range_without_RPBE": [0.5, 0.5, 0.4]}}}, "in_rev-vdW-DF2": {"apart": {"(MeCp)*": "C to 1 Ru (×5)", "cyclo[C(CH2)CHCHCHCH]*": "C to 1 Ru (×5)", "H*": "H to 3 Ru"}, "along_the_path": {"before": {"eV_against_the_top_on_the_structures_mesh": -0.18, "parting_C1–H2_Å": 1.15, "bonded": "H to 1 Ru; C to 1 Ru (×4)"}, "top": {"eV_against_the_top_on_the_structures_mesh": 0.0, "parting_C1–H2_Å": 1.46, "bonded": "C to 1 Ru (×5); H to 1 Ru"}, "after": {"eV_against_the_top_on_the_structures_mesh": -0.63, "parting_C1–H2_Å": 2.42, "bonded": "C to 1 Ru (×5); H to 3 Ru"}}, "at_the_top": {"bonds_to_the_slab_Å": {"C1–Ru(s)": [2.31], "H2–Ru(s)": [1.69], "C6–Ru(s)": [2.15], "C8–Ru(s)": [2.33], "C10–Ru(s)": [2.32], "C12–Ru(s)": [2.15]}, "own_bonds_Å": {"C1–C5": 1.47, "C5–C6": 1.46, "C6–C8": 1.48, "C8–C10": 1.43, "C5–C12": 1.46, "C10–C12": 1.48}, "bader_charge_e": -0.39, "bader_charges_e": {"C1": -0.11, "C5": -0.07, "C6": -0.13, "C8": -0.12, "C10": -0.12, "C12": -0.13}, "work_function_eV": {"clean": 5.3, "with_it": 4.25}, "d_band_centre_of_the_bonded_atoms_when_clean_eV": -1.46, "largest_move_of_a_slab_atom_Å": 0.1, "wavenumbers_cm-1": "870i 73 108 111 141 274 311 319 374 486 578 593 662 729 739 751 787 841 860 875 950 960 1028 1069 1109 1155 1207 1270 1308 1315 1366 1411 1803 2972 3039 3056 3060 3086 3099", "structure_Å": "C1 0.00 0.00 2.40; H2 0.00 -1.17 1.53; H3 -0.91 -0.33 2.92; H4 0.91 -0.33 2.92; C5 0.00 1.44 2.12; C6 -1.19 2.29 2.12; H7 -2.11 1.97 2.62; C8 -0.72 3.69 2.19; H9 -1.33 4.49 2.61; C10 0.71 3.69 2.19; H11 1.32 4.49 2.61; C12 1.18 2.29 2.12; H13 2.10 1.98 2.62; Ru(s) 0.00 -0.27 0.10; Ru(s) -1.40 2.09 -0.01; Ru(s) 0.00 4.42 0.10; Ru(s) 1.39 2.09 -0.01"}}, "run_times": ["a search for a fragment's poses with the learned potential PET-MAD (77 atoms): 530 s on 16 vCPUs (AMD EPYC).", "a search for a step's saddles with the learned potential PET-MAD (77 atoms): 351 s on 16 vCPUs (AMD EPYC).", "rev-vdW-DF2 search for a saddle and its ends in our DFT code, with the learned potential PET-MAD choosing the steps (77 atoms): 215 s on 16 vCPUs (AMD EPYC).", "rev-vdW-DF2 relaxation of a slab in our DFT code (64 atoms): 29 s on 16 vCPUs (AMD EPYC).", "rev-vdW-DF2 single point on a slab in our DFT code, with a search for lower electronic states, 3 runs (64 to 77 atoms): 16 to 310 s each on 16 vCPUs (AMD EPYC).", "r²SCAN+rVV10 single point on a slab in our DFT code, with a search for lower electronic states, 2 runs (64 to 77 atoms): 130 to 385 s each on 16 vCPUs (AMD EPYC, Intel Xeon).", "optB88-vdW single point on a slab in our DFT code, with a search for lower electronic states, 2 runs (64 to 77 atoms): 32 to 55 s each on 16 vCPUs (AMD EPYC).", "RPBE single point on a slab in our DFT code, with a search for lower electronic states, 2 runs (64 to 77 atoms): 24 to 34 s each on 16 vCPUs (AMD EPYC).", "searches for saddles and their ends with a learned potential, and not DFT (77 atoms): 16 s on one shared H100.", "rev-vdW-DF2 force constants of an adsorbate by finite differences in our DFT code, 3 runs (77 atoms): 254 to 383 s each on 16 vCPUs (AMD EPYC)."]}